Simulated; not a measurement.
{"fragment": "BNB", "formula": "B2N", "face": "Ir(111)", "about": "Part of a survey of atoms and small clusters of C, B, Si and P, some with N or O, which a precursor or co-reactant might leave in the thermal atomic layer deposition of Ir on itself. The slab was cut from the crystal at rev-vdW-DF2's lattice (a = 3.859 Å), and is 11.1 Å thick, with its lowest 67% of atoms held. In rev-vdW-DF2's tests of this slab with Cl, CO and an adatom, a finer k-mesh than the energies' moved an energy of adsorption by up to 0.02 eV (1.0%), a wider cell (where the site was the same) by 0.05 eV (2.3%), and more held layers by 0.06 eV (2.9%), where the percentages are of those energies' mean size.", "method": "Plane-wave PAW DFT. rev-vdW-DF2 made the structures and vibrations, from starts that learned potentials proposed, and r²SCAN+rVV10, optB88-vdW and RPBE are single points on those structures. optB88-vdW is close kin to rev-vdW-DF2, so their agreement shows little, and RPBE has no dispersion, so it binds large fragments too weakly. A star marks what is adsorbed. Each fragment is alone in its cell on a clean face, where a film that grows is crowded and rough. Energies are electronic, with no zero-point energy unless they say so. The slab is Ir96, with its lowest 64 atoms held, in a cell of 1.03 nm² by 27.5 Å, with a dipole correction. Its k-mesh is 2×2 shifted for structures and 3×3 shifted for energies, which are extrapolated from a Gaussian smearing of 0.2 eV. Each energy had a search for lower electronic states. rev-vdW-DF2's also tested for a magnet, and the other methods have spin only where it found one. Free molecules and solids were relaxed in rev-vdW-DF2 too, in cells and meshes of their own, and each method has one cutoff for them and the slab. Atoms count as bonded within 1.22 times the sum of their covalent radii plus 0.1 Å, and hollows of different stacking aren't told apart. Wavenumbers are with the slab held still, so by the reduced mass the stretch of a bond to one of its atoms is too low, by up to about half where that atom is much the lighter.", "search": "The learned potential PET-MAD relaxed 112 starts, which were made by docking it at random sites. It then tried 64 changes to the lowest. Another learned potential relaxed 144 more starts. DFT relaxed 2 of the proposed structures.", "known_errors": ["Against 9 binding energies of H, O and small molecules on Ru, Rh and Ir, derived from measurements, the mean absolute error was 0.33 eV (29% of the mean size) in rev-vdW-DF2, 0.49 (43%) in r²SCAN+rVV10, 0.33 (29%) in optB88-vdW and 0.29 (25%) in RPBE. In rev-vdW-DF2, all of them were too strong. RPBE's error is mostly that of NH₃ and two alkanes, which it binds too weakly or not at all. In rev-vdW-DF2, 7 differences between them of over 0.2 eV (0.61 on average) were 25% off, and 100% had the right sign. So rev-vdW-DF2 missed our pass mark (0.2 eV and 25%, with differences under 50% off and 85% right in sign). Trends between faces are barely tested. No measured case had a halogen, a precursor or a large ligand, or was on Mo or a compound.", "No measured case had B, Si, P, a bare cluster or a C–C scission, and the error in an energy of formation grows with each atom.", "A random 75 early fragments were searched again, about three times as hard and from another seed. In rev-vdW-DF2 that found a state over 0.1 eV lower (3% of a mean formation energy) in 6 of them, by at most 0.8 eV. The larger ones among them had had about 50 to 65 starts on PET-MAD, where later ones have 112."], "first_starts_that_became_something_else_on_PET-MAD": {"cyclo[BBN]*": 66, "BBN*": 3}, "formation_energy_eV": {"reaction": "2 BH3(g) + NH3(g) → BNB* + 4.5 H2(g)", "rev-vdW-DF2": -2.99, "r²SCAN+rVV10": -3.09, "optB88-vdW": -2.74, "RPBE": -2.09, "range": "1.00 eV, 37% of their mean size (0.35 eV without RPBE)", "signs": "agree"}, "in_rev-vdW-DF2": {"bonded": "B to 3 Ir (×2); N to 1 Ir", "bonds_to_the_slab_Å": {"B1–Ir(s)": [2.13, 2.16, 2.17], "N2–Ir(s)": [2.2], "B3–Ir(s)": [2.14, 2.16, 2.17]}, "own_bonds_Å": {"B1–N2": 1.42, "N2–B3": 1.42}, "bader_charge_e": 0.2, "bader_charges_e": {"B1": 1.0, "N2": -1.8, "B3": 1.0}, "work_function_eV": {"clean": 5.75, "with_it": 5.78}, "d_band_centre_of_the_bonded_atoms_when_clean_eV": -2.13, "largest_move_of_a_slab_atom_Å": 0.15, "wavenumbers_cm-1": "240 260 324 360 392 523 551 1024 1147", "poses_and_their_eV_above_it_on_the_structures_mesh": [["B to 3 Ir (×2); N to 1 Ir", 0.0], ["B to 3 Ir (×2); N to 1 Ir", 0.22]], "structure_Å": "B1 0.00 0.00 1.45; N2 1.24 -0.32 2.06; B3 2.49 -0.01 1.46; Ir(s) -1.51 -0.84 0.14; Ir(s) 1.24 -0.94 -0.05; Ir(s) -0.15 1.60 0.05; Ir(s) 3.98 -0.85 0.14; Ir(s) 2.61 1.59 0.05"}, "run_times": ["a search for a fragment's poses with the learned potential PET-MAD (99 atoms): 440 s on 16 vCPUs (AMD EPYC).", "relaxations with a learned potential, and not DFT (99 atoms): 13 s on one shared H100.", "rev-vdW-DF2 relaxation of a slab, 3 runs (96 to 99 atoms): 58 to 232 s each on 16 vCPUs (AMD EPYC).", "rev-vdW-DF2 single point on a slab, with a search for lower electronic states, 3 runs (96 to 99 atoms): 30 to 1,906 s each on 16 vCPUs (AMD EPYC, Intel Xeon).", "r²SCAN+rVV10 single point on a slab, with a search for lower electronic states, 2 runs (96 to 99 atoms): 206 to 371 s each on 16 vCPUs (AMD EPYC).", "optB88-vdW single point on a slab, with a search for lower electronic states, 2 runs (96 to 99 atoms): 52 to 81 s each on 16 vCPUs (AMD EPYC).", "RPBE single point on a slab, with a search for lower electronic states, 2 runs (96 to 99 atoms): 39 to 236 s each on 16 vCPUs (AMD EPYC, Intel Xeon).", "rev-vdW-DF2 force constants of an adsorbate by finite differences in the DFT code (99 atoms): 498 s on 16 vCPUs (AMD EPYC)."]}